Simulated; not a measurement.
{"formula": "CuWO4", "space_group": "P-1", "property": "the elastic constants, and the bulk, shear and Young's moduli, in HSE06", "method": {"name": "small strains in HSE06, starting from the crystal as relaxed in HSE06", "program": "dft", "run_in": "HSE06", "as_run": ["The DFT code strained the relaxed crystal in HSE06. Its stresses aren't corrected for its coarse k-mesh, since we make no such correction for a magnetic insulator."], "by_quantity": ["bulk modulus: HSE06, Hill's mean"], "in_general": "The crystal is relaxed in HSE06, with D3 dispersion if its ground state is in HSE06+D3 or has layers, chains or molecules, and strained slightly along each independent direction, in its magnetic order. Each cell's atoms are relaxed on a coarse k-mesh, and r²SCAN's change of stress on a fine one corrects for that, except in magnetic, correlated or nearly gapless insulators. The moduli are Hill's means at 0 K. The DFT code relaxes the crystal and each strained cell's atoms, and gives the stresses. Our own scripts combine them and fit the constants."}, "notes": ["The DFT code strained the relaxed crystal in HSE06. Its stresses aren't corrected for its coarse k-mesh, since we make no such correction for a magnetic insulator."], "caution": "Some of these results are doubtful; see the notes after them.", "structure": {"cell": {"a": 4.796, "b": 4.875, "c": 5.947, "alpha": 87.46, "beta": 80.41, "gamma": 86.18}, "sites": [["Cu", "2i", 0.0074, 0.247, 0.3446], ["W", "2i", 0.477, 0.2572, 0.8308], ["O", "2i", 0.2333, 0.8995, 0.3782], ["O", "2i", 0.2544, 0.4321, 0.6579], ["O", "2i", 0.2883, 0.9538, 0.915], ["O", "2i", 0.2895, 0.43, 0.1224]], "relaxed_in": "HSE06", "starting_structure": "a measured one from the Crystallography Open Database"}, "values": {"bulk_modulus_in_HSE06_in_GPa": 99, "shear_modulus_in_HSE06_in_GPa": 53, "Young's_modulus_in_HSE06_in_GPa": 135}, "notes_on_the_results": {"notes": ["Elastic constants in GPa (atoms relaxed under strains of about 1%, x along a and y in the plane of a and b): C₁₁ = 180, C₁₂ = 101, C₁₃ = 97.7, C₂₂ = 276, C₂₃ = 104, C₃₃ = 184, C₄₄ = 78.5, C₅₅ = 57.2, C₆₆ = 72.2, C₁₄ = −9.8, C₁₅ = −60.3, C₁₆ = −42.4, C₂₄ = −23.3, C₂₅ = −23.0, C₂₆ = −59.4, C₃₄ = −35.9, C₃₅ = −55.6, C₃₆ = −12.6, C₄₅ = 3.3, C₄₆ = −0.3, C₅₆ = −4.1.", "A polycrystal, by Hill's mean: bulk modulus 99.0 GPa, shear modulus 53.1 GPa, Young's modulus 135 GPa, Poisson's ratio 0.27. The crystal is so anisotropic that the mean is only a rough guide, since Reuss's and Voigt's bounds put the bulk modulus between 59.6 and 138 GPa and the shear modulus between 42.0 and 64.1 GPa."]}, "run_times": {"this_calculation": ["HSE06 relaxation in a fixed cell for the elastic constants, 13 runs (24 atoms, 24 k-points, spin-polarised): from 37 s (2 steps) to 3.9 min (6 steps) on 16 vCPUs, summing to 20 min."]}}